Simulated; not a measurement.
{"formula": "Na2PuGeTe4", "space_group": "P2/m", "property": "magnetic ground state among collinear orders", "method": {"name": "r²SCAN+rVV10", "program": "dft", "known_error": "On compounds of Ce, Yb and the actinides in our tests, it told rightly whether a magnet has a net moment or is an antiferromagnet in 29 of 41, and gave moments to 30 of 43 that have no magnetic order."}, "notes": ["The moments are spins alone, and a site's is that within a sphere whose radius is about 0.4 of its atom's shortest bond.", "A label such as Te2 counts that element's sites, in the structure's order.", "The values with spin–orbit coupling rest on a further run, with no atom moved and the spins started along c. All the others leave it out. A small change in an actinide's spin doesn't show that the coupling matters little.", "A partly filled 5f shell has several states in r²SCAN, and a calculation can end in one that is up to 0.1 eV per atom above the lowest, with another gap and another ranking of the magnetic orders.", "The moments on plutonium are the spins alone, without the orbital moment, which opposes the spin and is usually as large or larger. The real moments on plutonium, and their order, may be quite different, or they may vanish. With five 5f electrons plutonium's real moment is about 1 μB at most, and with six it is zero, so a larger spin here doesn't mean a larger real moment.", "The ground state's two gaps alone don't show whether spin–orbit coupling has inverted the bands."], "caution": "Some of these results are doubtful; see the notes after them.", "structure": {"cell": {"a": 7.611, "b": 4.401, "c": 7.698, "beta": 108.91}, "sites": [["Na", "1a", 0, 0, 0], ["Na", "1e", 0.5, 0.5, 0], ["Pu", "1f", 0, 0.5, 0.5], ["Ge", "1g", 0.5, 0, 0.5], ["Te", "2m", 0.2496, 0, 0.7307], ["Te", "2n", 0.2611, 0.5, 0.2755]], "relaxed_in": "r²SCAN+rVV10", "starting_structure": "a calculated one from the Alexandria database"}, "values": {"magnetic_order": "antiferromagnetic", "kind_of_order_is_decided_in_this_method": true, "net_moment_μB_per_formula_unit": 0.0, "site_moments_μB": {"Pu": [4.62, -4.62], "Te2": [0.11, -0.11]}, "with_spin_orbit": {"sizes_of_spin_moments_μB": {"Pu": 4.33}}, "without_it_on_the_same_k_points": {"sizes_of_spin_moments_μB": {"Pu": 4.62}}, "list_of_orders": [{"order": "the ground state's order (spins opposed in all of the Pu–Pu pairs at 4.40 Å, all at 7.61 Å and none at 7.70 Å)", "energy_meV_per_magnetic_atom": -16.2}, {"order": "spins opposed in all of the Pu–Pu pairs at 4.40 Å, all at 7.61 Å and all at 7.70 Å", "energy_meV_per_magnetic_atom": -13.6}, {"order": "spins opposed in all of the Pu–Pu pairs at 4.40 Å, none at 7.61 Å and none at 7.70 Å", "energy_meV_per_magnetic_atom": -8.5}, {"order": "spins opposed in all of the Pu–Pu pairs at 4.40 Å, none at 7.61 Å and all at 7.70 Å", "energy_meV_per_magnetic_atom": -8.3}, {"order": "parallel spins", "energy_meV_per_magnetic_atom": 0}]}, "ground_state": {"method": "r²SCAN+rVV10", "program": "dft", "energy_above_hull_meV_per_atom": 75}, "notes_on_the_results": {"notes": ["By their coarse meshes of k-points, the list's energies can be several meV off.", "Spins are opposed in all of the Pu–Pu pairs at 4.40 Å. The spins form alternating (110) layers, 3.8 Å apart.", "This is the lowest state found from eight collinear starts. The list's distances and energies, per Pu, are from rougher runs with fewer k-points, on the structure relaxed from parallel spins. With the full k-points, and relaxed only where that promised a gain, this state lies 15.7 meV per Pu below parallel spins. Relaxing this order promised next to no gain, so its structure is the one to which the parallel start relaxed. The list leaves out further states, from −1.1 up.", "In r²SCAN+rVV10, a gap as narrow as this crystal's is often half the real one, or less."]}}